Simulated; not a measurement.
{"formula": "GdYO3", "space_group": "Pnma", "property": "band gap and magnetic moments under pressure", "method": {"name": "r²SCAN, from cells of slightly less and more volume with the shape and atoms relaxed, at 0 K", "program": "dft", "known_error": "In our tests of r²SCAN on nine mostly stiff crystals without moments, the gap's dE/d ln V was on average 1.0 eV from the measured one and its dE/dP 7 meV per GPa, though a soft crystal's error per GPa can be many times that, and those tests say nothing of a magnet's slopes."}, "notes": ["The remaining notes are on the crystal's structure and ground state.", "The gap in r²SCAN is typically 20 to 30% too narrow, by our tests.", "r²SCAN can choose the wrong magnetic order, or give one to a crystal that really has none."], "caution": "Some of these results are doubtful; see the notes after them.", "structure": {"cell": {"a": 5.936, "b": 8.649, "c": 5.686}, "sites": [["Y", "4c", 0.0511, 0.25, 0.4764], ["Gd", "4a", 0, 0, 0], ["O", "4c", 0.4067, 0.25, 0.6604], ["O", "8d", 0.1904, 0.588, 0.6875]], "relaxed_in": "r²SCAN", "starting_structure": "a guess, made by putting other elements into a known structure and scaling its cell"}, "values": {"gap_slope_with_pressure_meV_per_GPa": 49.9, "gap_slope_with_log_volume_eV": -6.73, "least_direct_gap_slope_with_log_volume_eV": -6.73, "log_moment_slope_with_log_volume": 0.02, "hydrostatic_bulk_modulus_GPa": 135}, "ground_state": {"method": "r²SCAN", "program": "dft", "energy_above_hull_meV_per_atom": 132, "band_gap_eV": 4.71, "magnetic_order": "antiferromagnetic"}, "notes_on_the_results": {"notes": ["With 2% less and more volume (steps of 0.02 in ln V), and the shape and atoms relaxed, in the same magnetic order, the pressure changes by +2.82 and −2.58 GPa, which is a bulk modulus of 135 GPa. Each 1% of volume changes a by 0.13%, b by 0.69% and c by 0.18%.", "The r²SCAN gap changes by +132 meV when squeezed and by −137 meV when stretched, so dE/d ln V is −6.73 eV and dE/dP is 49.9 meV per GPa.", "The gap stays direct, so the least direct gap has nearly the same slope.", "The integral of the spin density's size, which is 1.41 μB per atom, changes by −0.04% when squeezed and by +0.04% when stretched, so d ln m/d ln V is 0.02.", "Its elastic constants didn't settle whether the structure is mechanically stable, and these results are for it with its symmetry kept.", "The remaining notes are on the crystal's structure and ground state.", "Another structure of this formula, one built by analogy with a form of GdErO₃, in space group C2, lies 128 meV per atom below the crystal."]}, "run_times": {"this_property": ["r²SCAN relaxation in a fixed cell, 6 runs (20 atoms, 150 k-points, spin-polarised): from 29 s (1 step) to 61 s (5 steps) on 16 vCPUs (AMD EPYC), summing to 4.5 min.", "r²SCAN single point with band energies, 3 runs (20 atoms, 150 k-points, bands at 59 k-points, spin-polarised): 23 to 32 s each on 16 vCPUs (AMD EPYC), summing to 79 s.", "Together these used 93 vCPU-minutes."]}}